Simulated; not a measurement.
{"formula": "Na2MgRhF8", "space_group": "Cmmm", "property": "band gap", "method": {"name": "HSE06, without phonons or spin–orbit coupling", "program": "dft", "known_error": "In our one test on a magnet of a 4d or 5d metal HSE06's gap was about 2 eV wider than the measured one, and in 44 magnetic insulators of 3d metals it missed by 0.7 eV on average."}, "notes": ["The least direct gap is taken within one spin.", "An atomic sphere holds only a third to three quarters of a 4d or 5d ion's spin.", "Coordinates of k are in the reciprocal axes of the conventional cell.", "The remaining notes are on the crystal's structure and ground state.", "r²SCAN can choose the wrong magnetic order, or give one to a crystal that really has none."], "caution": "The crystal's structure or ground state is in some doubt; see the notes after the results.", "values": {"band_gap_eV": 2.26, "gap_type": "indirect, but nearly direct", "valence_top_at": "Γ", "conduction_bottom_at": "zone-boundary point k = (0, 0, 0.5)", "least_direct_gap_eV": 2.28, "least_direct_gap_at": "Γ", "sizes_of_the_largest_moments_within_atomic_spheres_μB": {"Rh": 0.61}}, "structure": {"cell": {"a": 6.842, "b": 7.171, "c": 6.386}, "sites": [["Na", "4k", 0, 0, 0.2371], ["Mg", "2b", 0.5, 0, 0], ["Rh", "2c", 0.5, 0, 0.5], ["F", "4g", 0.2269, 0, 0], ["F", "4h", 0.2238, 0, 0.5], ["F", "8n", 0, 0.3237, 0.2698]], "relaxed_in": "r²SCAN", "starting_structure": "a calculated one from the Alexandria database"}, "ground_state": {"method": "r²SCAN", "program": "dft", "energy_above_hull_meV_per_atom": 72, "band_gap_eV": 0.41, "magnetic_order": "ferromagnetic", "kind_of_order_is_decided_in_this_method": false}, "notes_on_the_results": {"notes": ["Both edges belong to the minority spin.", "The remaining notes are on the crystal's structure and ground state.", "The magnetic order is undecided, since the lowest states are too close to rank with confidence.", "The gap depends on the order: in r²SCAN and on the same k-points, another state, with opposed spins and no net moment, has a gap that is 0.09 eV wider.", "The ground state leaves out spin–orbit coupling, which is strong on Rh, and can change or remove the moments, and with them the order and any gap."]}, "run_times": {"this_property": ["HSE06 single point with band energies (12 atoms, 54 k-points, bands at 4 k-points, spin-polarised): 25 s on 16 vCPUs (Intel Xeon)."]}}